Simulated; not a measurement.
{"formula": "Ba3LaNp2O9", "space_group": "Cm", "property": "relaxed structure and formation energy", "method": {"name": "r²SCAN", "program": "dft", "known_error": "On compounds of Pa to Cm in our tests, with or without rVV10, it missed over 50 measured formation enthalpies by 0.07 to 0.08 eV per atom and 147 volumes by 2.2% on average."}, "notes": ["A learned potential took the relaxation's first steps, and DFT finished it. No distortion of lower symmetry was looked for, except any that an order of spins or orbitals brings, so the crystal may be unstable against one.", "The values with spin–orbit coupling rest on a further run, with no atom moved and the spins started along c. All the others leave it out. With Pa to Cm we haven't tested the coupling's effect on the formation energy against measurement, and it can differ much between functionals and between programs.", "The hull is built from a list of measured and predicted phases of these elements, in the same method. Most of those were relaxed by a learned potential and then loosely by DFT, which in a few left the potential's cell as it was.", "In our tests the cohesive energies of Th to Cm missed by up to 1 eV per atom.", "A label such as Ba1 counts that element's sites, in the structure's order.", "The formation energy is relative to bcc Ba, double hcp La, α-Np and O₂ molecules.", "Our list of phases has no other structure of this formula, so none was compared.", "A partly filled 5f shell has several states in r²SCAN, and a calculation can end in one that is up to 0.1 eV per atom above the lowest, with another gap and another ranking of the magnetic orders. An order of the 5f electrons can distort a crystal far more here than it really does: in our tests it strained a cubic one by 3.5%.", "The moments on neptunium are the spins alone, without the orbital moment, which opposes the spin and is usually as large or larger. The real moments on neptunium, and their order, may be quite different, or they may vanish.", "Neptunium has no stable isotope, so this crystal is radioactive.", "Its gap is called direct or indirect in the zone of the magnetic cell, which is twice as large as the crystal's primitive cell and folds its bands. r²SCAN puts the filled 5f levels of neptunium too high and the empty ones too low, so the real gap may be much wider than r²SCAN's, as it was by 1.5 to 2 eV in our tests of three dioxides.", "With spin–orbit coupling a gap in r²SCAN is usually too narrow, so it needn't be nearer the real one than the gap without.", "r²SCAN can choose the wrong magnetic order, or give one to a crystal that really has none."], "caution": "Some of these results are doubtful; see the notes after them.", "values": {"formation_energy_eV_per_atom": -3.369, "energy_above_hull_meV_per_atom": 34, "cohesive_energy_eV_per_atom": 6.32, "band_gap_eV": 0.94, "gap_is_direct": false, "least_direct_gap_eV": 0.95, "density_g_per_cm3": 7.37, "volume_Å3_per_atom": 17.56, "magnetic_order": "antiferromagnetic", "kind_of_order_is_decided_in_this_method": true, "net_moment_μB_per_formula_unit": 0.0, "formation_energy_with_spin_orbit_eV_per_atom": -3.382, "band_gap_with_spin_orbit_eV": 0.76, "dimensions_of_bonding": 3, "is_polar": true, "nearest_neighbours_Å": {"Np–O": 2.03, "La–O": 2.34, "Ba–O": 2.73}, "neighbours": {"Ba1": "12 O (5 at 2.73 to 2.84 and 7 at 3.18 to 3.49 Å) [distorted BaO₁₂ cuboctahedron]", "Ba2": "12 O (4 at 2.74 to 2.75 and 8 at 3.19 to 3.57 Å) [distorted BaO₁₂ cuboctahedron]", "Ba3": "11 O at 2.76 to 3.59 Å [1 more O at 3.74 Å]", "La": "6 O at 2.34 to 2.50 Å [LaO₆ octahedron, angles 75 to 108°]", "Np1": "6 O at 2.03 to 2.21 Å [NpO₆ octahedron, angles 86 to 93°]", "Np2": "6 O at 2.17 to 2.37 Å [NpO₆ octahedron]", "O1 and O3": "1 Np at 2.03 to 2.21 Å, 1 La at 2.34 to 2.50 Å and 3 Ba (1 at 2.73 to 2.74 and 2 at 3.19 Å)", "O2": "2 Np at 2.11 and 2.37 Å (155° apart) and 3 Ba (1 at 2.75 and 2 at 3.18 Å)", "O4 and O6": "1 Np at 2.17 to 2.18 Å, 1 La at 2.35 to 2.40 Å and 4 Ba (2 at 2.74 to 2.92 and 2 at 3.42 to 3.57 Å)", "O5": "2 Np at 2.21 and 2.26 Å (160° apart) and 4 Ba (2 at 2.84 to 2.92 and 2 at 3.36 to 3.46 Å)"}, "shortest_distances_of_other_pairs_Å": {"Ba–La": 3.7, "Ba–Np": 3.76}, "lowest_mixture_of_other_formulas": [{"formula": "Ba2LaNpO6", "space_group": "P2_1/c", "share_of_atoms": 0.667, "formation_energy_eV_per_atom": -3.389, "structure_is_from": "Alexandria"}, {"formula": "BaNpO3", "space_group": "Pnma", "share_of_atoms": 0.333, "formation_energy_eV_per_atom": -3.433, "structure_is_by_analogy": true}], "energy_above_that_mixture_meV_per_atom": 34}, "structure": {"cell": {"a": 10.878, "b": 6.265, "c": 7.729, "beta": 90.58}, "sites": [["Ba", "2a", 0, 0, 0], ["Ba", "2a", 0.3178, 0, 0.3403], ["Ba", "2a", 0.6528, 0, 0.6741], ["La", "2a", 0.9995, 0, 0.504], ["Np", "2a", 0.3314, 0, 0.8479], ["Np", "2a", 0.6642, 0, 0.1692], ["O", "2a", 0.204, 0, 0.6546], ["O", "2a", 0.4625, 0, 0.0512], ["O", "2a", 0.8517, 0, 0.2822], ["O", "4b", 0.1149, 0.2571, 0.3561], ["O", "4b", 0.2186, 0.2446, 0.9774], ["O", "4b", 0.4418, 0.2377, 0.7153]], "relaxed_in": "r²SCAN", "before_relaxation": {"source": "a calculated one from the Alexandria database", "space_group": "P-3m1", "cell": {"a": 6.326, "c": 7.761}, "sites": [["Ba", "1a", 0, 0, 0], ["Ba", "2d", "1/3", "2/3", 0.3352], ["La", "1b", 0, 0, 0.5], ["Np", "2d", "1/3", "2/3", 0.8391], ["O", "3e", 0.5, 0, 0], ["O", "6i", 0.1742, 0.8258, 0.6788]]}}, "notes_on_the_results": {"notes": ["The crystal's relaxation began in space group P-3m1 with 15 atoms in the primitive cell, and didn't keep that symmetry.", "Through its 12 O, Ba1 shares faces with 6 Ba, 2 La and 6 Np, and corners with 11 Ba. Through its 12 O, Ba2 shares faces with 6 Ba, 3 La and 5 Np, and corners with 12 Ba. Through its 11 O, Ba3 shares faces with 6 Ba, 2 La and 4 Np, edges with 1 La and 1 Np, and corners with 11 Ba. Through its 6 O, La shares faces with 7 Ba, an edge with 1 Ba, and corners with 6 Np. Through its 6 O, Np1 shares faces with 8 Ba, and corners with 3 La and 3 Np (Np–O–Np 155 to 160°). Through its 6 O, Np2 shares faces with 7 Ba, an edge with 1 Ba, and corners with 3 La and 3 Np (Np–O–Np 155 to 160°).", "The starting structure's symmetry leaves electrons in a partly filled degenerate level, so strains that split it were tried too, and led to this state.", "Spin–orbit coupling, which the search of orders leaves out, splits an f shell's levels by itself, so the real crystal may gain nothing by distorting."]}, "run_times": {"relaxation_and_ground_state": ["The learned potential PET-OMat, first guess at the structure, which DFT may not use (15 atoms): 10 s on 4 vCPUs (AMD EPYC).", "r²SCAN single point, 13 runs (15 atoms): from 19 s (100 k-points, light settings) to 10 min (4×4×4 k-mesh, spin-polarised, light settings) on 4 vCPUs (Intel Xeon), summing to 40 min.", "r²SCAN single point, 27 runs (spin-polarised): from 22 s (30 atoms, 50 k-points, light settings) to 7.5 min (30 atoms, 24 k-points, light settings) on 16 vCPUs, summing to 57 min.", "r²SCAN relaxation, 6 runs (spin-polarised): from 91 s (15 atoms, 72 k-points, 2 steps) to 21 min (30 atoms, 72 k-points, 15 steps) on 16 vCPUs (Intel Xeon), summing to 49 min.", "r²SCAN relaxation, unconverged (15 atoms, 72 k-points, spin-polarised, 30 steps): 15 min on 16 vCPUs (Intel Xeon).", "r²SCAN single point with band energies, 3 runs (30 atoms, spin-polarised): from 2.1 min (24 k-points, bands at 10 k-points) to 9.9 min (72 k-points, bands at 89 k-points) on 16 vCPUs (Intel Xeon), summing to 19 min.", "r²SCAN+SOC single point with band energies, 2 runs (30 atoms, 24 k-points): 16 min (bands at 10 k-points) and 72 min (with a search for the band edges over many further k-points) on 16 vCPUs (Intel Xeon).", "Together these used 64 vCPU-hours."]}}